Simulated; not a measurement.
{"step": "Co(EtCp)2* → Co(cyclo[C(CHCH3)CHCHCHCH])(EtCp)* + H*", "covered_by": "I*, 7 in the cell, or 4.7 a nm²", "abbreviations": {"EtCp": "ethylcyclopentadienyl, C7H9"}, "face": "CoSi₂(111)", "about": "Part of a network of reactions for the thermal atomic layer deposition of CoSi2 on itself. The slab was cut from the crystal at rev-vdW-DF2's lattice (a = 5.349 Å), and is 10.7 Å thick, with its lowest 50% of atoms held and Si outermost. In rev-vdW-DF2 it had the lowest surface energy of 18 endings of 9 low-index faces that aren't polar, each in its smallest cell, at chemical potentials midway between those of the film's equilibria with its two neighbouring solids. In rev-vdW-DF2's tests of this slab with Cl, CO and an adatom, a finer k-mesh than the energies' moved an energy of adsorption by up to 0.02 eV (1.6%), a wider cell (where the site was the same) by 0.01 eV (1.2%), and more held layers by 0.09 eV (7.5%), where the percentages are of those energies' mean size.", "method": "Plane-wave PAW DFT in our DFT code. rev-vdW-DF2 made the structures and vibrations, from starts that learned potentials proposed, and r²SCAN+rVV10, optB88-vdW and RPBE are single points on those structures. optB88-vdW is close kin to rev-vdW-DF2, so their agreement shows little. RPBE has no dispersion, so it binds large fragments too weakly, to the slab and to each other. A star marks what is adsorbed. Energies are electronic, with no zero-point energy unless they say so. PET-MAD ran with D3 dispersion. The slab is Co48Si96, with its lowest 72 atoms held, in a cell of 1.49 nm² by 32.5 Å, with a dipole correction. Its k-mesh is 2×2 shifted for structures and 3×3 shifted for energies, which are extrapolated from a Gaussian smearing of 0.2 eV. Each energy had a search for lower electronic states. rev-vdW-DF2's also tested for a magnet, and the other methods have spin only where it found one. In a bond or a structure the slab's atoms are marked (s) and the layer's (l), and z is from the slab's highest atom under the layer alone. Atoms count as bonded within 1.22 times the sum of their covalent radii plus 0.1 Å, and hollows of different stacking aren't told apart. Wavenumbers are with the slab held still, so by the reduced mass the stretch of a bond to one of its atoms is too low, by up to about half where that atom is much the lighter. The layer is held still too, so the stretch of a heavy atom's bond to one of its light atoms can be several times too low. The layer's copies are spectators, and whatever the equation names is added to them. Every structure has that same count, which stay whole on the slab but are arranged anew, and its energy is taken against the layer alone, as its own search arranged it, which needn't be the lowest way. What is added can squeeze the spectators into the rest of a small cell, which can cost more than on a wide face at this coverage. Only a metal atom that is added, bare or in a complex, may bond to spectators, and not if one of its ligands is their like. Any other bond to one counts as another species, and so as another step. Whether such a layer would form, or last at a process's temperature, isn't tested here. Each reactant and product is at its lowest found, in a cell of its own with the whole layer. But Co(EtCp)2* was sought by landing the free molecule, so a lower form may lie behind a barrier. A path may pass through such a form, and the values still count from the given one.", "the_layer_alone_in_rev-vdW-DF2": {"copies_by_their_bonds": {"I to 1 Co and 1 Si": 7}}, "search": "The learned potential PET-MAD began 18 scans and 40 guesses with the bonds half made, tried tops in 112 further arrangements of the spectators, and refined the lowest. DFT tried 3 of its lowest paths, and a lower one may exist. Moves between sites, of the spectators too, are taken to be faster than the step.", "known_errors": ["Against 15 barriers of small molecules on Ru, Rh, Ir and NiAl, derived from measurements (three are those of functionals that match molecular beams, one of them RPBE), the mean absolute error was 0.41 eV (46% of the mean size) in rev-vdW-DF2, 0.50 (55%) in r²SCAN+rVV10, 0.35 (39%) in optB88-vdW and 0.16 (18%) in RPBE. On average rev-vdW-DF2 put the 7 from the gas 0.56 eV (77%) too low, the 5 splittings on the surface 0.29 eV (31%) too low and the 3 recombinations 0.28 eV (22%) too high. In rev-vdW-DF2, 29 differences between them of over 0.2 eV (0.87 on average) were 58% off, and 86% had the right sign. So rev-vdW-DF2 missed our pass mark (0.2 eV and 25%, with differences under 50% off and 85% right in sign). RPBE met it. Trends between faces are barely tested. No measured case had a halogen, a precursor or a large ligand, or was on Mo or a silicide.", "In all 26 whole reactions that were checked against tabulated enthalpies (of metal halides, carbonyls and RuO₄), all four methods put the way from the gaseous precursor to the film too far uphill, by a mean 1.6 to 1.9 eV a molecule (47% to 57% of the mean size). Their spread doesn't show this error, and how it's shared among the steps is unknown.", "That check is of clean faces. Among spectators only two values were checked, water's binding among O on Ru and CO's barrier to burning among O on Rh (with 0.44 of a layer, against the measured 0.5), and the mean absolute error was 0.18 eV (20% of the mean size) in rev-vdW-DF2, 0.33 (37%) in r²SCAN+rVV10, 0.18 (21%) in optB88-vdW and 0.27 (30%) in RPBE. These are too few for a pass.", "A lower arrangement may exist. A fragment that is no step's reactant has seldom had such a start.", "Of 161 random states and tops on covered faces, a search twice as long from another seed found one lower by over 0.1 eV for 29 (18%), by 1.12 eV at most, and only a higher one for 25. It found one for 1 of the 2 that had none.", "In 14 random cases with no spin in the narrower cells, VASP's r²SCAN+rVV10 gave the saddles' heights over their two ends within 0.008 eV of this program's on average (1.0% of their mean size), and 0.04 eV at worst."], "outcome": "The top is a saddle that was converged on DFT's forces, with a negative curvature along its mode. DFT relaxations from its two sides gave the structures before and after it. Those could stop at 0.05 eV/Å, so either may be a shelf and no true minimum.", "top_above_the_reactants_eV": {"covered": {"rev-vdW-DF2": 1.11, "r²SCAN+rVV10": 1.15, "optB88-vdW": 1.2, "RPBE": 1.43, "range": "0.32 eV, 26% of their mean size (0.09 eV without RPBE)"}, "clean": {"rev-vdW-DF2": 1.3, "r²SCAN+rVV10": 1.34, "optB88-vdW": 1.38, "RPBE": 1.59}}, "top_above_the_free_molecule_eV": {"covered": {"rev-vdW-DF2": -0.44, "r²SCAN+rVV10": -0.25, "optB88-vdW": -0.65, "RPBE": 1.42, "range": "2.07 eV, 300% of their mean size (0.40 eV without RPBE)", "signs": "differ, but only by RPBE's"}, "clean": {"rev-vdW-DF2": -0.55, "r²SCAN+rVV10": -0.62, "optB88-vdW": -0.57, "RPBE": 1.03}}, "rise_of_the_top_from_the_clean_face_eV": {"rev-vdW-DF2": 0.11, "r²SCAN+rVV10": 0.37, "optB88-vdW": -0.08, "RPBE": 0.4, "range": "0.48 eV, 200% of their mean size (0.45 eV without RPBE)", "signs": "differ"}, "rates": {"about": "By transition-state theory, at kT/h over the highest in free energy of the top and the two sides, with no tunnelling, diffusion or count of equivalent paths. Where two fragments meet, a constant is per site, and is to be multiplied by both coverages. The adsorbate's atoms vibrate harmonically on a rigid slab, with imaginary modes and those under 50 cm⁻¹ raised to that, which understates the entropy of what is loosely bound. They leave out the layer's own vibrations and the entropy of its arrangements. The products apart have no energy here, so no rise to them is counted.", "°C": [200, 300, 400], "forward": {"rev-vdW-DF2_zero_point_change_to_the_top_eV": -0.2, "rev-vdW-DF2_prefactor_over_the_top_at_300_°C_per_s": "3.8e+12", "log10_rate_constant_per_s": {"rev-vdW-DF2": [2.8, 4.6, 5.8], "r²SCAN+rVV10": [2.4, 4.3, 5.6], "optB88-vdW": [1.9, 3.8, 5.2], "RPBE": [-0.6, 1.8, 3.5], "range": [3.4, 2.8, 2.3], "range_without_RPBE": [0.9, 0.8, 0.6]}}, "from_the_gas": {"about": "Of an ideal gas that is trapped at every collision, and then either leaves or takes this step, on 15 sites a nm². It assumes a free way to where the path begins, which may be a ready hole in the layer, so the real chance may be orders of magnitude lower.", "collisions_per_site_and_s_at_10_Pa": [5200.0, 4700.0, 4300.0], "log10_chance_per_collision_if_the_way_in_is_free": {"rev-vdW-DF2": [-1.3, -2.1, -2.6], "r²SCAN+rVV10": [-3.3, -3.8, -4.1], "optB88-vdW": [0.0, -0.5, -1.1], "RPBE": [-21.1, -18.5, -16.6], "range": [21.1, 18.0, 15.5], "range_without_RPBE": [3.3, 3.3, 3.0]}}}, "in_rev-vdW-DF2": {"apart": {"Co(EtCp)2*": "it lies clear of the slab"}, "along_the_path": {"before": {"eV_against_the_top_on_the_structures_mesh": -1.12, "parting_C6–H7_Å": 1.11, "bonded": "it lies clear of the slab"}, "top": {"eV_against_the_top_on_the_structures_mesh": 0.0, "parting_C6–H7_Å": 1.63, "bonded": "H to 1 Si"}, "after": {"eV_against_the_top_on_the_structures_mesh": -1.03, "parting_C6–H7_Å": 3.11, "bonded": "C to 1 Si; H to 1 Co and 1 Si"}}, "at_the_top": {"bonds_to_the_slab_Å": {"H7–Si(s)": [1.78]}, "own_bonds_Å": {"C2–C6": 1.5, "Co1–C9": 2.18, "C6–C9": 1.43, "Co1–C10": 2.05, "C9–C10": 1.45, "Co1–C12": 2.01, "C10–C12": 1.43, "Co1–C14": 2.01, "C12–C14": 1.43, "Co1–C16": 2.02, "C9–C16": 1.45, "C14–C16": 1.43, "C18–C22": 1.53, "Co1–C25": 2.06, "C22–C25": 1.5, "Co1–C26": 2.06, "C25–C26": 1.43, "Co1–C28": 2.04, "C26–C28": 1.44, "Co1–C30": 2.05, "C28–C30": 1.43, "Co1–C32": 2.03, "C25–C32": 1.44, "C30–C32": 1.43}, "bader_charge_e": 0.17, "bader_charges_e": {"Co1": 0.69, "C2": 0.02, "C6": -0.07, "C9": -0.06, "C10": -0.11, "C12": -0.09, "C14": -0.1, "C16": -0.12, "C18": 0.03, "C22": 0.08, "C25": -0.08, "C26": -0.11, "C28": -0.11, "C30": -0.1, "C32": -0.11}, "work_function_eV": {"the_layer_alone": 4.49, "with_it": 3.65}, "wavenumbers_cm-1": "1086i 18 32 35 45 58 60 73 101 106 160 171 178 190 213 227 246 303 322 328 376 408 442 446 474 494 576 577 590 598 632 670 741 768 807 810 816 826 837 847 865 873 886 891 894 912 951 963 989 1007 1015 1026 1030 1033 1037 1040 1048 1052 1073 1186 1200 1207 1218 1244 1254 1305 1307 1339 1347 1354 1358 1366 1372 1384 1389 1415 1428 1430 1446 1448 1466 1483 2896 2941 2945 2972 2975 3009 3013 3019 3023 3101 3118 3128 3128 3132 3137 3144 3147", "to_the_nearest_spectators_Å": ["H8–I(l) 2.87", "H4–I(l) 2.95", "H15–I(l) 3.04"], "structure_Å": "Co1 0.00 0.00 4.72; C2 3.70 -0.02 3.33; H3 3.73 -0.55 4.30; H4 3.71 1.06 3.54; H5 4.62 -0.26 2.78; C6 2.46 -0.42 2.57; H7 3.02 -0.02 1.09; H8 2.40 -1.48 2.31; C9 1.20 0.15 2.91; C10 0.93 1.42 3.56; H11 1.68 2.13 3.89; C12 -0.48 1.62 3.62; H13 -0.99 2.50 4.00; C14 -1.12 0.44 3.11; H15 -2.20 0.26 3.04; C16 -0.09 -0.48 2.75; H17 -0.24 -1.50 2.40; C18 -3.43 -1.58 7.19; H19 -4.52 -1.64 7.09; H20 -3.20 -1.06 8.14; H21 -3.04 -2.61 7.27; C22 -2.81 -0.85 5.99; H23 -3.23 0.16 5.91; H24 -3.08 -1.38 5.06; C25 -1.32 -0.76 6.10; C26 -0.56 0.30 6.67; H27 -0.97 1.23 7.07; C28 0.84 -0.02 6.57; H29 1.66 0.61 6.89; C30 0.95 -1.31 5.97; H31 1.88 -1.83 5.73; C32 -0.37 -1.76 5.66; H33 -0.63 -2.68 5.14; Si(s) 1.62 0.11 -0.02; I(l) 4.44 -3.50 2.07; I(l) 4.36 3.54 2.08; I(l) -5.21 0.09 2.69"}}, "doubts": ["Some of these results are doubtful; see the notes after them."], "notes_on_the_results": {"doubts": ["Co(EtCp)2* has no bond to the surface, but a Bader charge of +0.62 e in rev-vdW-DF2. The energy of such a transfer of charge depends on the cell's area, and these functionals tend to overstate it.", "Co(EtCp)2* on the clean face has no bond to the surface, but a Bader charge of +0.62 e in rev-vdW-DF2. The energy of such a transfer of charge depends on the cell's area, and these functionals tend to overstate it."]}, "run_times": ["a search for a fragment's layers with the learned potential PET-MAD (158 atoms): 3,680 s on 16 vCPUs (AMD EPYC).", "anneals by molecular dynamics, and relaxations with a learned potential, and not DFT (151 atoms): 76 s on one shared H100.", "relaxations with a learned potential, and not DFT (151 atoms): 1 s on one shared H100.", "rev-vdW-DF2 relaxation of a slab in our DFT code, 4 runs (151 atoms): 93 to 141 s each on 16 vCPUs (AMD EPYC).", "rev-vdW-DF2 single point on a slab in our DFT code, with a search for lower electronic states, 3 runs (151 atoms): 92 to 1,380 s each on 16 vCPUs (Intel Xeon).", "a search for a fragment's poses with the learned potential PET-MAD (177 atoms): 1,733 s on 16 vCPUs (AMD EPYC).", "a search for a step's saddles with the learned potential PET-MAD, 2 runs (177 to 184 atoms): 3,114 to 4,219 s each on 16 vCPUs (AMD EPYC).", "a search for a fragment's poses among spectators with the learned potential PET-MAD (184 atoms): 827 s on 16 vCPUs (Intel Xeon).", "rev-vdW-DF2 search for a saddle and its ends in our DFT code, with the learned potential PET-MAD choosing the steps (184 atoms): 3,984 s on 16 vCPUs (Intel Xeon).", "r²SCAN+rVV10 single point on a slab in our DFT code, with a search for lower electronic states, 2 runs (151 to 184 atoms): 357 to 367 s each on 16 vCPUs (AMD EPYC).", "optB88-vdW single point on a slab in our DFT code, with a search for lower electronic states, 2 runs (151 to 184 atoms): 97 to 128 s each on 16 vCPUs (AMD EPYC).", "RPBE single point on a slab in our DFT code, with a search for lower electronic states, 2 runs (151 to 184 atoms): 146 to 163 s each on 16 vCPUs (Intel Xeon).", "a run of our DFT code that needed more memory (184 atoms): 654 s on 16 vCPUs (Intel Xeon).", "rev-vdW-DF2 single point on a slab in our DFT code, with a search for lower electronic states (184 atoms): 704 s on 32 vCPUs (Intel Xeon).", "rev-vdW-DF2 force constants of an adsorbate by finite differences in our DFT code, 6 runs (184 atoms): 1,064 to 2,668 s each on 16 vCPUs (AMD EPYC, Intel Xeon)."]}